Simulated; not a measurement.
{"formula": "TaB2", "space_group": "P6/mmm", "property": "the elastic constants, and the bulk, shear and Young's moduli", "method": {"name": "small strains, starting from the crystal as relaxed in revTPSS", "program": "VASP 6.6.1", "run_in": "revTPSS", "as_run": ["VASP strained the relaxed crystal, in revTPSS."], "in_general": "The cell is strained slightly along each independent direction, its atoms are relaxed, and the elastic constants are read from the stresses, in the ground state's own method and magnetic order. The moduli are Hill's means for a dense polycrystal at 0 K. They say how a perfect crystal gives at first, and nothing of when it yields or breaks. Our DFT code, VASP or ABINIT gives the forces and stresses, and our own scripts fit the constants to them. Outside our DFT code they also relax the atoms, and they correct VASP's stress for its cutoff."}, "notes": ["VASP strained the relaxed crystal, in revTPSS."], "structure": {"cell": {"a": 3.085, "c": 3.284}, "sites": [["Ta", "1a", 0, 0, 0], ["B", "2d", "1/3", "2/3", 0.5]], "relaxed_in": "revTPSS", "starting_structure": "a measured one from the Crystallography Open Database"}, "values": {"bulk_modulus_in_GPa": 323, "shear_modulus_in_GPa": 215, "Young's_modulus_in_GPa": 528}, "notes_on_the_results": {"notes": ["Elastic constants in GPa (atoms relaxed under strains of about 2%, x along a and y in the plane of a and b): C₁₁ = 632, C₁₂ = 146, C₁₃ = 220, C₃₃ = 479, C₄₄ = 236.", "A polycrystal, by Hill's mean: bulk modulus 323 GPa, shear modulus 215 GPa, Young's modulus 528 GPa, Poisson's ratio 0.23."]}, "run_times": {"this_calculation": ["The learned potential PET-OMat, finite-difference Hessian to precondition DFT's relaxation, 4 runs (3 atoms): 1 to 8 s each on 4 vCPUs (Intel Xeon), summing to 18 s.", "VASP, revTPSS relaxation in a fixed cell for the elastic constants, 4 runs (3 atoms, 12,672 k-points): from 43 s (1 step) to 6.5 min (2 steps) on 16 vCPUs, summing to 14 min.", "Together these used 3.8 vCPU-hours."]}}